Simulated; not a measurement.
{"formula": "Ca2ZnSb2", "space_group": "Cmc2_1", "property": "Mössbauer parameters", "of": {"nucleus": "121Sb"}, "method": {"name": "r²SCAN+rVV10", "program": "dft", "known_error": "In our tests its isomer shifts missed 16 measured ones by 0.5 mm/s on average, and its quadrupole couplings missed 83 measured ones of various elements, three of them Sb's, by 10% in the median."}, "notes": ["The parameters are for atoms at rest. Velocities are for the γ ray of 37.13 keV. The coupling is eQVzz, for the ground level's tabulated quadrupole moment Q of −543 mb (Stone, IAEA, INDC(NDS)-0833, 2021). A site's number counts its element's sites in the structure's order.", "The isomer shift is against InSb, from the density at the nucleus by a straight line that is fitted to the measured shifts of 16 sites. In our tests that line put InSb itself at +0.47 mm/s, and not at zero. How well it ranks similar crystals hasn't been tested.", "Spin–orbit coupling is left out, which can move the gradients at and beside Sb. In our tests it moved some heavy elements' by next to nothing, and Bi's in Bi₂Se₃ by over half.", "Where the asymmetry is near 1, the signs and Vzz's axis say little.", "The remaining notes are on the crystal's structure and ground state.", "With spin–orbit coupling a gap in r²SCAN+rVV10 is usually too narrow, so it needn't be nearer the real one than the gap without."], "caution": "The crystal's structure or ground state is in some doubt; see the notes after the results.", "values": {"sites": {"Sb1": {"isomer_shift_mm_per_s": 1.28, "quadrupole_coupling_mm_per_s": 6.73, "Vzz_1e21_V_per_m2": -15.4, "asymmetry": 0.44, "Vzz_axis": "at 84° to its shortest bond (to Zn)"}, "Sb2": {"isomer_shift_mm_per_s": 1.22, "quadrupole_coupling_mm_per_s": -6.75, "Vzz_1e21_V_per_m2": 15.4, "asymmetry": 0.87, "Vzz_axis": "at 41° to its shortest bond (to Zn)"}}, "mean_isomer_shift_mm_per_s": 1.25}, "structure": {"cell": {"a": 4.513, "b": 16.926, "c": 7.263}, "sites": [["Ca", "4a", 0, 0.02, 0], ["Ca", "4a", 0, 0.2028, 0.3053], ["Zn", "4a", 0, 0.4088, 0.159], ["Sb", "4a", 0, 0.1689, 0.7519], ["Sb", "4a", 0, 0.4319, 0.7804]], "relaxed_in": "r²SCAN+rVV10", "starting_structure": "a calculated one from the Open Quantum Materials Database"}, "ground_state": {"method": "r²SCAN+rVV10", "program": "dft", "energy_above_hull_meV_per_atom": 0, "magnetic_order": "none"}, "notes_on_the_results": {"notes": ["By Löwdin's projections, Sb1's valence shell holds 1.65 s and 4.39 p electrons, of which the p orbital along the axis of Vzz holds 1.53 electrons, and the two across it 1.43 each on average; Sb2's valence shell holds 1.61 s and 4.29 p electrons, of which the p orbital along the axis of Vzz holds 1.38 electrons, and the two across it 1.46 each on average. These counts move charge from anions to cations, so they compare only between sites with like neighbours, and to about 0.03 electron. In our tests an imbalance of under 0.2 electron followed the gradient poorly. In a few test crystals an s electron was worth about −19 mm/s of shift, and a p electron +1.", "The remaining notes are on the crystal's structure and ground state.", "In r²SCAN+rVV10, a gap as narrow as this crystal's is often half the real one, or less."]}, "run_times": {"this_property": ["r²SCAN+rVV10 single point with electric field gradients (10 atoms, 160 k-points): 35 s on 4 vCPUs (AMD EPYC).", "r²SCAN+rVV10 single point (10 atoms, 160 k-points): 63 s on 4 vCPUs (AMD EPYC).", "Together these used 6.5 vCPU-minutes."]}}